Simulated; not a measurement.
{"title": "The residual resistivity of TaN (rock salt) with vacancies on sites of Ta, 2.9 for each 100 of all its sites, which is 6% of its Ta sites", "composition, at.%": {"Ta": 48.5, "N": 51.5}, "the perfect crystal": "TaN (rock salt), Fm-3m (225)", "series": ["The residual resistivity of TaN (rock salt) with vacancies on sites of Ta", "The residual resistivity of TaN (rock salt) with defects, about 3 for each 100 of all the crystal's sites", "The residual resistivity of nitrides with vacancies on sites of the other element, about 3 for each 100 of all the crystal's sites"], "method": "The Kubo–Greenwood formula, summed by our own script on the levels and velocities of plane-wave PAW DFT in VASP 6.6.1, in r²SCAN, PBEsol and LDA, all on structures that PBEsol relaxed at 520 eV on 2×2×2 k-points. Each method has one self-consistent run on each cell, on 8 other inequivalent k-points, at 400 eV, with a Gaussian smearing of 0.1 eV and the PBE PAW datasets N and Ta. The runs have no spin, and no moments were tried. A periodic cell conducts perfectly by itself, so each one's conductivity, as a mean over directions, was summed with an added scattering rate η of 0.1 to 0.5 eV (a Lorentzian's half width), and fitted to 1/(ρ + aη) + cη. The result is the cells' mean ρ, and the extrapolation is our own. The atoms are at rest, so it leaves out phonons, as well as grain boundaries, surfaces, spin–orbit coupling and localisation beyond the cell.", "structures found by": "Three supercells of different shapes each had 104 Ta and 104 N sites. In each, 6 random Ta atoms were taken out. Each cell was shaken and relaxed on the learned potential PET-MAD, and PBEsol then relaxed its atoms and its cell. The disorder is frozen in, and wasn't annealed. We didn't calculate whether the crystal would hold so much, or would hold it in this form, so a real film may instead have other defects, clusters or a second phase.", "our tests": "We compared about 680 of our results with about 3 defects for each 100 sites, in PBEsol, with the dilute limit by another method and program, which they needn't match exactly. In hosts with ample carriers, about 530 defects with no spin gave a median of 0.99 times that limit, with four fifths between 0.78 and 1.22 times, and all between 0.3 and 2.5. Another 70 weak scatterers, whose limit is under 5 µΩ·cm, gave 0.8 to 2.3 times, and 34 that were run with spin 0.2 to 1.9. In semimetals and other hosts with few carriers, 46 gave 0.1 to 3.3 times. That leaves out the cases that we call unresolved and ten whose guests lay in another place, and no larger amount was compared. The functionals share these errors, so their spread is no bound on them.", "lab check": "This method narrowly passed its lab check on crystals. r²SCAN (or PBEsol, for three with moments) was off by a factor of 1.32 on average, where our limit for passing is 1.35, against the measured residual resistivities of 21 crystals with 2 to 26% of vacancies or solutes. It gave 0.6 to 1.3 times the measured value, but 3.5 times for one nitride whose perfect crystal is unstable. It put in the right order all ten pairs that differ only in amount, and whose measured values differ by over 20%. None had interstitials or exchanged atoms, and none was of NiAl, TiN, Ru, Mo, Rh or Ir.", "doubts": ["Some of these results are doubtful; see the notes after them."], "the methods' range, as % of their mean": 12, "each element's rough share of the states at the Fermi level within the atoms' spheres, in r²SCAN, %": {"Ta": 86, "N": 14}, "the first cell": {"vectors, Å": [[10.984, 6.528, 0.005], [-6.573, 8.669, -6.526], [-4.376, 6.508, 10.88]], "atoms, Å": [["N", -2.23, 4.32, 0.24], ["N", -4.27, 10.91, -4.35], ["N", -2.17, 13.05, -4.17], ["N", 6.55, 6.48, 2.15], ["N", 8.82, 8.61, 2.15], ["N", 0.1, 4.3, 2.14], ["N", 2.16, 10.81, -2.09], ["N", 4.46, 13.05, -2.16], ["N", -4.33, 8.64, -2.15], ["N", 0.08, 6.58, 0.07], ["N", 2.12, 8.67, -0.02], ["N", 4.46, 10.89, -0.04], ["N", -4.38, 6.5, -0.02], ["N", 2.11, 6.56, 2.14], ["N", 4.47, 8.7, 2.18], ["N", 6.48, 10.89, 2.19], ["N", -2.22, 6.55, 2.11], ["N", -4.5, 13.02, -2.2], ["N", 4.43, 6.37, 4.4], ["N", 6.62, 8.68, 4.39], ["N", -2.26, 4.3, 4.23], ["N", -2.26, 10.85, -2.21], ["N", 0.13, 13.03, -2.21], ["N", 2.2, 15.18, -2.2], ["N", -6.61, 10.9, -2.13], ["N", -2.32, 8.66, 0.07], ["N", 0.11, 10.84, 0.1], ["N", 2.16, 13.07, -0.05], ["N", 4.29, 15.21, -0.2], ["N", -4.23, 10.83, -0.02], ["N", 0.03, 8.67, 2.11], ["N", 2.02, 10.81, 2.19], ["N", 4.49, 13.02, 2.3], ["N", -4.35, 8.72, 2.23], ["N", 0.09, 6.57, 4.4], ["N", 2.15, 8.69, 4.39], ["N", 4.46, 10.8, 4.38], ["N", -4.4, 6.55, 4.41], ["N", -4.23, 15.13, -0.09], ["N", 4.38, 8.75, 6.47], ["N", 6.49, 10.77, 6.4], ["N", -2.04, 6.55, 6.47], ["N", -2.2, 13.02, 0.07], ["N", 0.08, 15.1, -0.06], ["N", 2.29, 17.43, -0.13], ["N", -6.68, 12.97, -0.1], ["N", -2.26, 10.89, 2.11], ["N", 0.1, 13.07, 2.12], ["N", 2.22, 15.14, 2.26], ["N", -6.69, 10.83, 2.27], ["N", -2.26, 8.64, 4.44], ["N", 0.09, 10.86, 4.4], ["N", 2.11, 13.09, 4.33], ["N", 4.46, 15.15, 4.21], ["N", -4.32, 10.95, 4.29], ["N", -0.05, 8.61, 6.44], ["N", 2.15, 10.78, 6.46], ["N", 4.56, 13.16, 6.6], ["N", -4.46, 8.57, 6.56], ["N", -6.66, 15.19, 2.27], ["N", -4.19, 17.42, 2.28], ["N", 4.53, 10.78, 8.75], ["N", 6.48, 13.05, 8.81], ["N", -4.26, 13.06, 2.23], ["N", -2.25, 15.09, 2.17], ["N", 0.06, 17.46, 2.34], ["N", -8.7, 13.0, 2.21], ["N", -2.27, 13.02, 4.47], ["N", 0.19, 15.17, 4.33], ["N", 2.22, 17.39, 4.31], ["N", -6.66, 12.99, 4.27], ["N", -2.15, 10.92, 6.43], ["N", 0.14, 12.97, 6.49], ["N", 2.19, 15.19, 6.56], ["N", -6.54, 10.9, 6.65], ["N", -2.02, 8.71, 8.77], ["N", 0.13, 10.87, 8.82], ["N", 2.04, 13.08, 8.69], ["N", 4.5, 15.18, 8.66], ["N", 0.04, 4.36, -2.18], ["N", -6.66, 17.34, 4.3], ["N", 6.54, 4.34, -0.02], ["N", 8.94, 6.58, -0.05], ["N", -0.1, 2.22, -0.01], ["N", -4.21, 15.19, 4.25], ["N", -2.2, 17.39, 4.36], ["N", 0.04, 19.53, 4.29], ["N", -8.64, 15.12, 4.33], ["N", -4.25, 12.96, 6.63], ["N", -2.27, 15.24, 6.47], ["N", 0.15, 17.41, 6.56], ["N", -4.34, 6.51, -4.34], ["N", 2.0, 6.5, -2.11], ["N", 4.49, 8.69, -2.12], ["N", 6.56, 10.86, -2.1], ["N", -2.33, 6.47, -2.24], ["N", 2.07, 4.28, -0.04], ["N", 4.53, 6.54, 0.01], ["N", 6.54, 8.71, 0.03], ["N", -2.34, 8.72, -4.27], ["N", 0.12, 10.77, -4.28], ["N", 2.15, 12.98, -4.35], ["N", 4.27, 15.04, -4.38], ["N", 0.12, 8.74, -2.26], ["Ta", 6.67, 8.73, -2.2], ["Ta", -6.47, 8.65, -6.4], ["Ta", 2.09, 2.09, 0.01], ["Ta", 4.31, 4.34, 0.12], ["Ta", 6.73, 6.56, 0.0], ["Ta", 8.68, 8.75, 0.1], ["Ta", -0.11, 8.62, -4.44], ["Ta", 2.34, 10.88, -4.29], ["Ta", -2.25, 4.3, -2.06], ["Ta", -0.18, 6.59, -2.08], ["Ta", 2.3, 8.64, -2.22], ["Ta", 4.39, 10.88, -2.35], ["Ta", -0.19, 4.42, 0.01], ["Ta", 2.32, 6.45, 0.0], ["Ta", 4.38, 8.71, 0.11], ["Ta", 6.7, 10.84, 0.15], ["Ta", 0.05, 2.11, 2.18], ["Ta", 2.33, 4.41, 2.15], ["Ta", 4.41, 6.53, 2.26], ["Ta", -4.53, 8.7, -4.35], ["Ta", -2.08, 10.93, -4.35], ["Ta", -0.11, 12.94, -4.35], ["Ta", 2.13, 15.11, -4.44], ["Ta", -4.47, 6.44, -2.34], ["Ta", -2.09, 8.64, -2.12], ["Ta", -0.12, 10.91, -2.1], ["Ta", 2.36, 12.96, -2.22], ["Ta", 4.44, 15.23, -2.37], ["Ta", -2.17, 6.43, -0.04], ["Ta", -0.11, 8.78, -0.04], ["Ta", 2.25, 10.86, 0.12], ["Ta", 4.37, 13.06, 0.07], ["Ta", -0.14, 6.47, 2.24], ["Ta", 2.2, 8.72, 2.19], ["Ta", 4.3, 10.84, 2.18], ["Ta", -0.16, 4.42, 4.26], ["Ta", 2.37, 6.49, 4.28], ["Ta", 4.44, 8.6, 4.26], ["Ta", 6.66, 10.87, 4.19], ["Ta", -4.4, 10.86, -2.18], ["Ta", -0.08, 15.19, -2.25], ["Ta", 8.77, 8.72, 4.15], ["Ta", -4.54, 8.68, 0.05], ["Ta", -2.03, 10.89, -0.07], ["Ta", -0.06, 12.9, -0.05], ["Ta", 2.19, 15.3, 0.08], ["Ta", -4.29, 6.51, 2.21], ["Ta", -2.1, 8.78, 2.25], ["Ta", 2.27, 12.91, 2.14], ["Ta", 4.44, 15.17, 2.01], ["Ta", -2.16, 6.43, 4.27], ["Ta", -0.1, 8.76, 4.23], ["Ta", 2.27, 10.9, 4.25], ["Ta", 4.31, 12.97, 4.48], ["Ta", -2.3, 4.37, 6.5], ["Ta", 0.15, 6.45, 6.61], ["Ta", 2.15, 8.62, 6.62], ["Ta", 4.32, 10.97, 6.59], ["Ta", -6.46, 10.82, 0.06], ["Ta", -4.44, 13.0, -0.02], ["Ta", -2.06, 15.19, 0.0], ["Ta", 0.06, 17.31, 0.08], ["Ta", -4.51, 10.89, 2.11], ["Ta", -2.03, 12.94, 2.26], ["Ta", -0.01, 15.26, 2.15], ["Ta", 2.16, 17.33, 2.07], ["Ta", -4.43, 8.8, 4.43], ["Ta", -2.06, 10.84, 4.26], ["Ta", -0.08, 12.98, 4.27], ["Ta", 2.35, 15.29, 4.48], ["Ta", -4.25, 6.39, 6.63], ["Ta", -2.27, 8.71, 6.62], ["Ta", -0.02, 10.79, 6.62], ["Ta", 2.33, 12.98, 6.54], ["Ta", 4.35, 15.34, 6.44], ["Ta", -2.28, 6.54, 8.64], ["Ta", 0.18, 8.71, 8.64], ["Ta", 2.33, 10.94, 8.67], ["Ta", 4.29, 13.0, 8.71], ["Ta", -6.47, 13.02, 2.06], ["Ta", -4.46, 15.23, 2.08], ["Ta", -2.04, 17.25, 2.11], ["Ta", 0.11, 19.6, 2.07], ["Ta", -6.57, 10.81, 4.48], ["Ta", -4.48, 13.09, 4.45], ["Ta", -2.01, 15.2, 4.31], ["Ta", 0.03, 17.35, 4.59], ["Ta", -4.33, 10.79, 6.51], ["Ta", -2.06, 13.11, 6.65], ["Ta", 0.0, 15.19, 6.54], ["Ta", -4.26, 8.65, 8.7], ["Ta", -2.09, 10.88, 8.63], ["Ta", -0.14, 13.01, 8.69], ["Ta", -8.82, 12.99, 4.54], ["Ta", -6.43, 15.18, 4.46], ["Ta", -4.46, 17.31, 4.43], ["Ta", -2.17, 19.59, 4.39], ["Ta", -6.5, 13.01, 6.47]]}, "notes_on_the_results": {"doubts": ["In r²SCAN, PBEsol and LDA the cells differ so much that the value is over 15% unsure.", "The perfect crystal should give zero, but gives 15 µΩ·cm in r²SCAN, 14 µΩ·cm in PBEsol and 13 µΩ·cm in LDA, as the fit can take low transitions between a crystal's own bands for scattering, and a distorted host may truly scatter. This value may be too high by about as much.", "Even with no defects, the shaken crystal's atoms ended 0.14 Å (rms) from the sites that another functional gave, so the host is unstable, or its structure depends on the functional. Its own distortion is in these values and in the perfect crystal's.", "In a test in PBEsol, a small cell of this perfect crystal distorted by itself, so part of the value may come from the host's own distortion. "]}, "run_times": ["relaxations with the learned potential PET-MAD, and not DFT, 4 runs (202 to 208 atoms): 43 to 127 s each on 4 vCPUs (AMD EPYC, Intel Xeon).", "PBEsol relaxation, in VASP, 7 runs (202 to 208 atoms): 1,986 to 4,378 s each on 32 vCPUs (AMD EPYC, Intel Xeon).", "r²SCAN single point with optical matrix elements, in VASP, 6 runs (202 to 208 atoms): 1,016 to 2,125 s each on 32 vCPUs (AMD EPYC).", "PBEsol single point with optical matrix elements, in VASP, 6 runs (202 to 208 atoms): 845 to 1,642 s each on 32 vCPUs (AMD EPYC, Intel Xeon).", "LDA single point with optical matrix elements, in VASP, 6 runs (202 to 208 atoms): 778 to 1,489 s each on 32 vCPUs (AMD EPYC, Intel Xeon)."]}